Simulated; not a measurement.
{"formula": "TlCaTiCl6", "space_group": "C2/c", "property": "refractive index and optical absorption", "method": {"name": "r²SCAN+U+rVV10 by independent particles, moved to HSE06's gap, without excitons, local fields, phonons or spin–orbit coupling", "program": "dft", "known_error": "We have no test on magnets, and in our tests on 54 other crystals with direct gaps over 1.2 eV, it missed the refractive index measured below the gap by 3% on average."}, "notes": ["In a magnet one shift for all transitions is crude, and those within an ion's own shell, which colour many such crystals, are missing. If p, d or f levels of Tl form a band edge, spin–orbit coupling mixes them, which can brighten a weak or forbidden transition, though not one that parity forbids, and can shrink the spread between polarisations.", "The onsets share the error of HSE06's gap. In our tests on 44 magnetic insulators of 3d metals, HSE06 missed the measured gap, mostly an edge of absorption, by 0.7 eV on average, and was usually too wide.", "Coordinates of k are in the reciprocal axes of the conventional cell.", "The remaining notes are on the crystal's structure and ground state.", "In our tests on five chlorides and bromides, the gap in r²SCAN with a U was up to 1.5 eV too narrow.", "r²SCAN+U+rVV10 can choose the wrong magnetic order, or give one to a crystal that really has none.", "A U can give moments to a compound with one d electron that really has none, as it does the metal SrVO₃, and VO₂, whose ions really pair.", "With a U, an order of the d orbitals can distort a crystal far more than it really does."], "caution": "The crystal's structure or ground state is in some doubt; see the notes after the results.", "values": {"refractive_index_at_long_wavelengths": 1.8, "electronic_permittivity": 3.24, "refractive_index_at_589_nm": 1.85, "refractive_index_at_589_nm_by_polarisation": {"at 36° from a": 1.83, "at 36° from c": 1.85, "along b": 1.85}, "birefringence_at_long_wavelengths": 0.016, "birefringence_at_589_nm": 0.02, "abbe_number": null, "onset_of_direct_absorption_at_1_per_μm_eV": 2.78, "onset_above_band_gap_eV": 0.16, "onset_of_direct_absorption_at_10_per_μm_eV": 4.7, "direct_absorption_at_589_nm_per_μm": 0, "efficiency_of_an_ideal_solar_cell_0.5_μm_thick_by_direct_absorption_percent": 2.8}, "structure": {"cell": {"a": 6.825, "b": 11.694, "c": 13.176, "beta": 90.46}, "sites": [["Tl", "4a", 0, 0, 0], ["Ca", "4e", 0, 0.3322, 0.25], ["Ti", "4e", 0, 0.6681, 0.25], ["Cl", "8f", 0.1285, 0.4849, 0.859], ["Cl", "8f", 0.1653, 0.1954, 0.8599], ["Cl", "8f", 0.209, 0.1774, 0.3589]], "relaxed_in": "r²SCAN+U+rVV10 (U = 1.4 eV on Ti)", "starting_structure": "a calculated one from the Alexandria database"}, "ground_state": {"method": "r²SCAN+U+rVV10", "program": "dft", "energy_above_hull_meV_per_atom": 33, "magnetic_order": "ferromagnetic", "kind_of_order_is_decided_in_this_method": false}, "notes_on_the_results": {"notes": ["Every transition is moved up by 0.96 eV, which makes the least direct gap 2.65 eV, as in HSE06. The band gap in HSE06 is 2.62 eV, and without phonons nothing is absorbed between the two.", "The transition across r²SCAN+U+rVV10's least direct gap, at the zone-boundary point k = (0, 1, 0), is weak: its Kane energy 2|p|²/m is 0.02 eV, as a mean over polarisations. The first transition at that point whose mean Kane energy is 1 eV or more lies 2.90 eV higher.", "Some polarisation reaches 1 per μm at 2.75 eV, and at 2.89 eV all of them do, a spread of 0.14 eV. The first polarisation lies at 30° from a and the last perpendicular to the bc plane, 33° apart. In between, the strongest absorption falls back to 1.8 per μm, at 2.86 eV.", "Up to 10 eV, the mean ε₂, smoothed by 0.1 eV, has peaks of 0.56 at 4.2 eV, 2.5 at 5.9 eV, 4.3 at 7.1 eV and 4.3 at 8.2 eV.", "The mean index rises by 0.0416 from 656 to 486 nm, for an Abbe number of 20.4, which doesn't count, since the crystal absorbs at or near those wavelengths.", "Sunlight (AM1.5G) offers 4.8 mA/cm² above the band gap of 2.62 eV, of which a film 500 nm thick on a mirror, with no reflection at its front, absorbs 1.4. With only the radiative loss of a perfect absorber with that gap, a film's efficiency would be 2.8%.", "The remaining notes are on the crystal's structure and ground state.", "The crystal's relaxation began in space group P-31c with 18 atoms in the primitive cell, and didn't keep that symmetry.", "The magnetic order is undecided, since the lowest states are too close to rank with confidence.", "The gap depends on the order: in r²SCAN+U+rVV10 and on the same k-points, another state, with opposed spins and no net moment, has a gap that is 0.11 eV wider."]}, "run_times": {"this_property": ["HSE06 single point with band energies (18 atoms, 18 k-points, bands at 5 k-points, spin-polarised): 83 s on 16 vCPUs (Intel Xeon).", "r²SCAN+U+rVV10 single point with independent-particle optics (18 atoms, 75 k-points, 191 bands, k·p interpolation between the k-points, spin-polarised): 66 s on 16 vCPUs (Intel Xeon).", "r²SCAN+U+rVV10 single point with independent-particle optics (18 atoms, 75 k-points, 1 k-point for the optics, 54 empty bands, spin-polarised): 92 s on 16 vCPUs (Intel Xeon).", "Together these used 64 vCPU-minutes."]}}